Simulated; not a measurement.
{"formula": "Sc3SiS2", "space_group": "Immm", "property": "surface energy and work function", "of": {"face": "(0 0 1)", "termination": "ScS, with ScSi at 1.88 Å beneath it as cut"}, "method": {"name": "r²SCAN on a slab", "program": "dft", "known_error": "In our r²SCAN tests, work functions were 0.2 eV too low on average and up to 0.7 (37 faces of 16 crystals), and five elements' mean surface energies within 21% of measurement; compounds' are untested."}, "notes": ["The surface stress is rough: in our test on one face of a metal, it went from 0.8 to 1.9 N/m with the mesh and the thickness.", "The cut breaks 20.2 Sc–S (2.66 Å) bonds per nm², for the two new faces together.", "The slab is bare and stoichiometric. A learned potential (PET-OMat) chose its cut and starting positions, from which r²SCAN relaxed it. A reconstruction may have been missed, and no other thickness was tried."], "structure": {"cell": {"a": 3.742, "b": 5.302, "c": 11.309}, "sites": [["Sc", "2a", 0, 0, 0], ["Sc", "4i", 0, 0, 0.335], ["Si", "2d", 0.5, 0, 0.5], ["S", "4j", 0.5, 0, 0.1672]], "relaxed_in": "r²SCAN", "starting_structure": "a calculated one, made by putting other elements into a structure from the Materials Project or the Crystallography Open Database and relaxing it with the learned potential PET-OMat", "slab": {"atoms": 18, "thickness_A": 17.0, "surface_cell": {"a": 3.74, "b": 5.3, "gamma": 90.0}}}, "values": {"surface_energy_J_per_m2": 1.13, "work_function_eV": 2.72, "tensile_surface_stress_averaged_over_directions_N_per_m": 0.5, "outer_atoms_move_out_from_slab_middle_A": {"Sc": -0.18, "S": 0.04}}, "ground_state": {"method": "r²SCAN", "program": "dft", "energy_above_hull_meV_per_atom": 10, "magnetic_order": "none"}, "run_times": {"this_property": ["The learned potential PET-OMat, first guess at the structure, which DFT may not use (6 atoms): 11 s on 4 vCPUs (AMD EPYC).", "The learned potential PET-OMat, screening and relaxations of candidate slabs, 3 runs (at most 112 atoms): from 22 s (1 face) to 1.9 min (14 faces) on 16 vCPUs (AMD EPYC), summing to 2.8 min.", "r²SCAN relaxation in a fixed cell, 4 runs (cell with vacuum): from 14 s (18 atoms, 70 k-points, 5 steps) to 37 s (36 atoms, 30 k-points, 4 steps) on 16 vCPUs, summing to 1.7 min.", "r²SCAN single point, 2 runs: 49 s (6 atoms, 3,025 k-points) and 2.9 min (30 atoms, 121 k-points, cell with vacuum) on 4 vCPUs.", "r²SCAN single point, 6 runs: from 14 s (18 atoms, 165 k-points, cell with vacuum) to 39 s (36 atoms, 72 k-points, cell with vacuum) on 16 vCPUs (AMD EPYC), summing to 2.4 min.", "Together these used 2.1 vCPU-hours.", "These runs were for 4 cuts of its faces together."]}}